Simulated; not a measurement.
{"formula": "BaCuAsS4", "space_group": "I-4", "property": "lattice thermal conductivity", "of": {"temperature_K": 300}, "method": {"name": "the phonons' Boltzmann equation with three-phonon, four-phonon and isotope scattering, and wave-like tunnelling between branches, on forces from r²SCAN+rVV10", "program": "The DFT code, phono3py 4.13 and FourPhonon 1.3, with our own scripts for the force constants", "known_error": "In our tests near 300 K, some in PBEsol, crystals that were too anharmonic for this method or had imaginary modes came out at 0.3 to 4 times the measured value."}, "notes": ["The crystal is taken as perfectly ordered, and any mixing of its elements on one kind of site, as in a solid solution, would usually lower the conductivity, and greatly if their masses differ widely.", "Wavevectors q are in the reciprocal axes of the conventional cell.", "The remaining notes are on the crystal's structure and ground state.", "r²SCAN+rVV10 puts Cu's and Ag's filled d levels too high, so such a compound's gap is typically 0.6 to 1.1 eV too narrow, and can close."], "caution": "Some of these results are doubtful; see the notes after them.", "structure": {"cell": {"a": 6.86, "c": 7.837}, "sites": [["Ba", "2a", 0, 0, 0], ["Cu", "2b", 0, 0, 0.5], ["As", "2c", 0, 0.5, 0.25], ["S", "8g", 0.1514, 0.2479, 0.3664]], "relaxed_in": "r²SCAN+rVV10", "starting_structure": "a calculated one from the Alexandria database"}, "values": {"conductivity_W_per_m_K": null}, "ground_state": {"method": "r²SCAN+rVV10", "program": "dft", "energy_above_hull_meV_per_atom": 115, "magnetic_order": "none"}, "notes_on_the_results": {"notes": ["The conductivity isn't settled, since at 300 K the calculated widths of its phonons are on average 8.1% of their frequencies, and we trust this perturbation theory only up to 8%. The fitted force constants give no imaginary phonon.", "The solution itself came to 0.65 W/(m K), as a mean over directions. That and the figures below may be far off, and count as no values. In our tests, crystals that were too anharmonic mostly came out at 0.4 to 0.9 times their measured conductivities, but CuI at 4 times. The force constants were fitted to the forces in 206 randomly displaced supercells, with Born charges found by perturbation theory with r²SCAN.", "By direction, the solution came to 0.72 W/(m K) in the plane of a and b, and 0.52 along c.", "The heat capacity is 1.44 MJ/(m³ K). In displacements as large as classical thermal motion's, the cubic forces are 20% of the harmonic ones. The strongest bonds set that figure, which says little of a loosely held atom. Over all the modes, most of which carry little heat, the phonons' widths are on average 8.1% of their frequencies. Four-phonon collisions make 14% of the scattering of those that carry the heat.", "Half of the heat is carried by phonons below 29 cm⁻¹, and nine tenths below 77, in a spectrum that reaches 399 and whose widest gap runs from 174 to 244. Half is carried by free paths of over 11 nm, in modes that hold 0.76% of the heat capacity. Half is carried by phonons that are faster than 1.7 km/s, and half by those that live longer than 5.4 ps. These medians follow whichever modes still carry the heat, so more scattering can raise them.", "By frequency, in steps of 20 cm⁻¹ from zero, the shares of the heat are 27, 44, 15, 5, 3, 0, 1 and 1%, with 4% above 160. By branch, counted from the lowest at each wavevector, the first 6 carry 30, 33, 23, 2, 1 and 3%, and the other 15 together 8%.", "These are the 8 modes with the largest shares of the heat on this mesh of 1,458 wavevectors, each with its number of equivalent wavevectors, its frequency, speed and lifetime, and their joint share: branch 3 at q = (1/9, 0, 0), ×4, 21 cm⁻¹, 3.8 km/s, 12 ps, 4.1%; branch 3 at q = (1/9, 0, 1/9), ×8, 27 cm⁻¹, 3.6 km/s, 7.8 ps, 4.0%; branch 1 at q = (1/9, 0, 1/9), ×8, 11 cm⁻¹, 1.5 km/s, 38 ps, 3.5%; branch 2 at q = (1/9, 1/9, 1/9), ×8, 20 cm⁻¹, 2.2 km/s, 19 ps, 3.2%; branch 2 at q = (1/9, 1/9, 0), ×4, 18 cm⁻¹, 2.2 km/s, 25 ps, 2.6%; branch 3 at q = (0, 0, 1/9), ×2, 15 cm⁻¹, 3.0 km/s, 24 ps, 2.3%; branch 1 at q = (1/9, 0, 0), ×4, 11 cm⁻¹, 1.9 km/s, 24 ps, 2.2%; branch 2 at q = (1/9, 0, 1/9), ×8, 15 cm⁻¹, 2.1 km/s, 12 ps, 2.1%. The modes nearest Γ also stand for the longer waves that the mesh misses, so their shares, and those of the lowest frequencies, depend on the mesh.", "It would be 14% higher without four-phonon scattering, the same with one isotope of each element, and 1% lower by relaxation times, which treat every collision as resisting the flow. Tunnelling between modes gives 24% of it, or 0.16 W/(m K), which is left out of the shares of the heat above. Our own correction for the longest sound waves, which phono3py's mesh samples poorly, gives 10% of the conductivity. In grains of 100 nm, whose walls scatter every phonon, it is 0.57 W/(m K), or 88% as much. That includes 0.16 W/(m K) of tunnelling, which was calculated again with the walls' scattering added to the modes' widths. Of the heat in those grains, tunnelling aside, half is carried below 33 cm⁻¹ and nine tenths below 83, and the lowest three branches carry 84%. With tunnelling, the conductivity within such a grain is 0.64 W/(m K) along a, 0.64 along b and 0.43 along c. Tunnelling isn't calculated again for the mean values without four-phonon scattering and with one isotope of each element, but is held at 0.16 W/(m K).", "By the fitted force constants, the lowest optical mode at Γ is 62 cm⁻¹, with 70% of its kinetic energy on S, 16% on Ba and 10% on Cu; and the lowest mode of the waves that double the cell, at q = (1/2, 0, 1/2), is 35 cm⁻¹, with 37% of its kinetic energy on S, 31% on Ba, 18% on As and 14% on Cu. Under 40 cm⁻¹ the fit can be off by tens of cm⁻¹, and can hide a weak instability. A mode can be low because its atoms are heavy, so these shares needn't show which atom is held most loosely.", "At 300 K its phonons are strongly damped. Heat then also shifts their frequencies, which is left out, and can change the value by a third or more.", "A separate calculation of its harmonic spectrum, by frozen waves, found no imaginary mode at its own wavevectors."]}, "run_times": {"this_property": ["Drawing of randomly displaced supercells: 2 s on 4 vCPUs (Intel Xeon).", "r²SCAN+rVV10 single point, 162 runs: from 5 s (21 atoms, 18 k-points) to 35 s (28 atoms, 12 k-points) on 16 vCPUs, summing to 26 min.", "r²SCAN+rVV10 single point, 48 runs: from 7 s (21 atoms, 12 k-points) to 18 s (28 atoms, 2×2×2 k-mesh) on 4 vCPUs (AMD EPYC), summing to 12 min.", "r²SCAN DFPT permittivity and Born charges with their ground state (7 atoms, 5×5×5 k-mesh, further k-points of its own for the field's response): 11 s on 16 vCPUs (AMD EPYC).", "phono3py and FourPhonon, phonon Boltzmann transport with three-phonon scattering and randomly sampled four-phonon processes, after a fit of force constants to given forces (7 atoms, 1,458 three-phonon q-points): 9.9 min on 16 vCPUs (AMD EPYC).", "Together these used 10 vCPU-hours."]}}